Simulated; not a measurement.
{"material": "amorphous Sb₂₁S₆₅Te₁₄", "nominal_atomic_percent": {"S": 65.0, "Sb": 21.0, "Te": 14.0}, "how_its_cells_were_made": "A learned potential (a NEP) cooled 6 melts of about 100 atoms (starting temperature 1200 K) at 0.7 K/ps, under 0.3 GPa, and another, PET-MAD, annealed them. VASP, in r²SCAN+rVV10 without spin, then relaxed each glass's atoms and volume at 0 K. The melts were cooled under a load, which was chosen to bring six trial glasses near their measured densities. So fast a quench leaves more disorder than a real glass has, and the composition may really crystallise or unmix.", "cell": "Number 3 of 6. One cell's values scatter about the glass's.", "atoms_in_the_cell": {"S": 63, "Sb": 20, "Te": 14}, "structure": {"method": "A learned potential's quench, last relaxed in r²SCAN+rVV10 by our DFT code.", "cubic_cell_side_angstrom": 13.912, "positions_angstrom": {"S": [[1.63, 12.84, 4.57], [13.9, 12.89, 11.66], [12.16, 3.66, 13.17], [2.8, 11.19, 1.88], [6.47, 0.52, 6.01], [10.57, 6.06, 0.43], [10.12, 12.07, 10.63], [4.76, 4.81, 10.72], [1.08, 10.98, 5.03], [6.74, 12.31, 3.32], [4.97, 13.29, 0.27], [7.75, 11.32, 6.54], [12.71, 9.12, 7.83], [7.79, 10.91, 13.34], [3.91, 3.62, 2.0], [0.96, 4.14, 10.56], [2.29, 1.9, 4.3], [11.29, 12.06, 6.53], [2.62, 1.31, 11.84], [11.68, 2.72, 8.99], [3.96, 7.46, 7.97], [6.13, 2.45, 12.84], [12.24, 10.2, 12.87], [5.25, 1.02, 9.31], [12.87, 7.13, 8.28], [5.6, 9.16, 4.82], [0.84, 12.06, 8.25], [1.31, 5.57, 2.96], [4.49, 0.08, 5.95], [4.58, 3.77, 7.21], [0.37, 2.48, 3.95], [4.68, 7.48, 4.09], [1.33, 7.94, 5.88], [2.88, 5.51, 1.73], [9.3, 1.59, 11.35], [11.8, 5.88, 4.43], [8.57, 0.52, 0.83], [8.03, 8.51, 2.2], [12.37, 3.32, 7.15], [4.03, 10.41, 12.38], [10.06, 11.64, 1.94], [9.53, 1.58, 6.34], [1.4, 8.14, 0.22], [12.12, 8.67, 2.21], [9.22, 6.84, 8.54], [6.08, 8.0, 10.66], [0.08, 2.24, 1.92], [13.61, 12.63, 1.23], [3.78, 3.36, 3.99], [7.4, 5.14, 1.4], [5.05, 7.58, 0.38], [6.58, 11.69, 9.96], [8.53, 5.08, 11.76], [11.71, 0.63, 9.0], [9.37, 5.31, 7.1], [10.13, 3.47, 2.83], [9.75, 8.89, 5.13], [11.56, 0.25, 3.71], [6.97, 3.98, 4.79], [4.4, 10.69, 5.31], [0.51, 3.48, 7.37], [0.93, 9.29, 10.75], [12.97, 1.83, 12.85]], "Sb": [[5.37, 10.83, 0.51], [6.98, 0.11, 12.9], [9.28, 0.12, 9.38], [3.6, 2.96, 9.33], [7.49, 7.25, 0.12], [8.33, 10.35, 11.03], [6.92, 2.79, 6.95], [11.98, 12.67, 13.26], [7.38, 3.14, 10.83], [9.24, 3.95, 0.04], [4.02, 7.93, 12.07], [12.23, 11.77, 3.06], [10.04, 9.39, 0.98], [0.86, 10.37, 12.99], [12.1, 8.3, 4.65], [9.88, 10.17, 7.26], [13.19, 10.8, 9.85], [13.02, 4.53, 1.7], [0.36, 1.63, 10.68], [5.84, 6.16, 8.98]], "Te": [[9.74, 13.53, 5.1], [3.07, 11.6, 8.77], [4.2, 12.77, 3.68], [9.76, 5.76, 2.94], [1.21, 1.18, 7.64], [6.36, 10.17, 8.09], [7.78, 6.16, 5.45], [7.36, 0.68, 2.9], [11.18, 6.46, 9.87], [4.02, 13.51, 10.83], [1.9, 9.45, 3.22], [3.07, 6.49, 5.91], [1.98, 4.5, 12.74], [13.9, 6.34, 13.33]]}}, "density": {"method": "The volume that VASP's r²SCAN+rVV10 gave after the learned potential's quench.", "known_error": "It was about 4% under the measured density in 32 chalcogenide glasses and films.", "g_per_cm3": 3.85}, "thermal_conductivity": {"method": "Calculated by the harmonic theory of Allen and Feldman, in r²SCAN+rVV10 without spin, by our plane-wave PAW DFT code. That relaxed the cell's atoms again at its volume, to 0.003 eV/Å, and found its force constants by perturbation theory, at 300 eV and Γ. They were interpolated to 4×4×4 wavevectors. The long-ranged forces of the Born charges are left out in this cell, where the filled and empty levels at that k-point, which may be a defect's, lie within 0.5 eV, and the levels there are smeared by 0.05 eV. A mode's diffusivity sums its couplings to the others by the heat flux, and we gave that sum's delta function a Gaussian's standard deviation of 0.47 meV, which is four spacings of the lower half of the modes. The modes have Bose–Einstein statistics, and the structure is frozen at every temperature. Anharmonicity, the long free paths of sound waves, any electrons' heat and a film's interfaces are left out.", "known_error": "It usually reads low, and it failed its check on changes. For about 35 chalcogenide glasses and films at room temperature, it gave a median of about 0.75 of the measured value, and 0.6 to 1.15 for eight in ten. Most bulk selenides read about 0.7, as did Ge₂Sb₂Te₅, the best-measured film, while one laboratory's films and two Te-rich glasses mostly read high. It followed the changes among bulk Ge–Ga–Se glasses, but among like tellurides it did worse than assuming none. Other temperatures are unchecked, and many such glasses soften or crystallise below 600 K.", "cautions": ["Some of these results are doubtful; see the notes after them."], "at_300_k_w_per_m_k": 0.17, "along_x_y_and_z_at_300_k_w_per_m_k": [0.16, 0.172, 0.178], "by_temperature_w_per_m_k": {"100 K": 0.147, "150 K": 0.159, "200 K": 0.165, "250 K": 0.168, "300 K": 0.17, "400 K": 0.172, "500 K": 0.173, "600 K": 0.173}, "notes_on_the_results": {"cautions": ["In this cell, some interpolated modes away from Γ are imaginary, and are left out."]}}, "run_times": ["r²SCAN+rVV10 relaxation, perturbation theory and Allen–Feldman sums in our DFT code (97 atoms): 514 s on 16 vCPUs (AMD EPYC)."]}